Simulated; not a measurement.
{"material": "amorphous Si₀.₆Hf₀.₄O₂ on Ga₂AsP", "family": "amorphous insulators on silicon, germanium and other cubic channels", "design": {"channel": "Ga2AsP", "host": "Si", "guest": "Hf", "share": 0.4, "nitrogen": 0}, "what": "one periodic stack of amorphous Si₀.₆Hf₀.₄O₂ and Ga₂AsP(001), with two interfaces", "formula": "Ga48Hf18As20O102P20Si27", "method": "A stack is periodic, with two abrupt interfaces on Ga₂AsP(001), and has no native oxide, interlayer, hydrogen or fixed charge. Both of the channel's faces end in Ga. The insulator has just enough extra anions to take the electrons of the faces' cut bonds. The channel is an unstrained, ordered cell of eight atoms, and not a random alloy. The insulator was melted and quenched between the faces by the learned potential PET-MAD, with every mass set to 25 u, under restraints that keep the channel whole, its back bonds free of anions, the anions apart and the film unpolarised. Then r²SCAN relaxed it for up to about eight steps at one k-point, with the channel's inner planes held, and lined up the two sides by the potentials at their atoms. The insulator's edges are medians over 6 cells of the glass alone, which PET-MAD quenched and r²SCAN relaxed. They are from PBE0 with 1/ε∞ of exact exchange, in one snapshot of PET-MAD's zero-point and 300 K vibrations. The channel's edges are HSE06's at r²SCAN's lattice, with the valence edge raised as spin–orbit coupling raises r²SCAN's. The code is our DFT code, but for the channel's lattice and spin–orbit shift and the glass's ε∞, which are VASP's.", "check_against_measurements": {"summary": "This method failed its check, against internal photoemission from one group on 12 channels and photoemission from seven groups on silicon. Between channels, a change in the insulator's conduction edge over the channel's valence edge was 0.68 eV off (root mean square), where 0.5 was allowed and predicting no change gives 0.70. A change of insulator was 0.69 eV off for electrons, against 0.64, and 0.87 for holes, against 0.92. Without silica, both were about twice as far off as predicting no change. Against internal photoemission, the conduction edges of insulators other than silica lay 0.5 eV too low on silicon, on average, and 0.5 eV too high on germanium. Barriers for holes were 0.7 eV too high on average, and Al₂O₃'s and HfO₂'s on silicon 0.9 to 2.3 eV too high. Nine of the alloy channels weren't compared, SiGe among them. The channel's gap, which the barrier for electrons subtracts, is unchecked, as are the density, the permittivity and the bonds.", "properties": {}}, "caveats": ["The potential feels no long-range field, and it sets where the ions near the interface end up, and so the interface's dipole. Melting eight pairs again in r²SCAN moved their mean barriers by up to 0.7 eV, and the standard errors leave that out.", "A stack has a gap if r²SCAN gives it over 0.3 eV at its one k-point. The others are averaged in, and the mean is unsound if they are the majority.", "By our own rule, a cell is partly crystallised if its cations' strongest Bragg peak is over half a perfect crystal's. Glassy ones have 0.15 to 0.4 of it, and some lie between.", "The hybrid's gaps of these glasses can miss those of real films by about 2 eV either way. Silica's is 9.9 eV against a measured 8.9 (Afanas'ev and Stesmans, 2000)."], "this_stack": {"electron_barrier_ev": 3.047, "hole_barrier_ev": 3.119, "r2scan_gap_at_one_k_point_ev": 1.963}, "mean_of_all_stacks": {"electron_barrier_ev": 2.679, "hole_barrier_ev": 3.487, "percent_with_a_gap": 100.0}, "partly_crystallised": false, "strongest_bragg_peak_of_the_cations": 0.223, "mean_atom_of_the_channel_faces": {"bonds_to_insulator_anions": 2.0, "bonds_to_insulator_cations": 0.062, "bonds_along_the_face": 0.0, "share_with_under_four_bonds": 0.062}, "largest_force_left_ev_angstrom": 0.096, "quench_ps": 13.8, "structure_from_learned_potential": {"lattice_angstrom": [[11.115, 0.0, 0.0], [0.0, 11.115, 0.0], [0.0, 0.0, 32.421]], "sites_fractional": [["Ga", 0.9956, 0.9987, 0.4186], ["Ga", 0.3136, 0.2656, 0.4369], ["Ga", 0.9867, 0.4589, 0.4225], ["Ga", 0.2917, 0.7877, 0.4295], ["Ga", 0.5039, 0.01, 0.4289], ["Ga", 0.6963, 0.2444, 0.4339], ["Ga", 0.5019, 0.497, 0.4266], ["Ga", 0.7602, 0.7952, 0.4395], ["P", 0.1468, 0.3677, 0.39], ["As", 0.3766, 0.1253, 0.3837], ["P", 0.1339, 0.8728, 0.385], ["As", 0.3731, 0.6272, 0.3851], ["P", 0.623, 0.3772, 0.3831], ["As", 0.8606, 0.1395, 0.389], ["P", 0.6347, 0.8839, 0.388], ["As", 0.8706, 0.629, 0.395], ["Ga", 0.0081, 0.2519, 0.3452], ["Ga", 0.2455, 0.0011, 0.3416], ["Ga", 0.0048, 0.7443, 0.3451], ["Ga", 0.2449, 0.5021, 0.343], ["Ga", 0.5049, 0.2503, 0.3414], ["Ga", 0.7499, 0.0056, 0.3429], ["Ga", 0.5087, 0.7511, 0.3444], ["Ga", 0.7494, 0.5041, 0.3443], ["P", 0.125, 0.125, 0.3], ["As", 0.375, 0.375, 0.3], ["P", 0.125, 0.625, 0.3], ["As", 0.375, 0.875, 0.3], ["P", 0.625, 0.125, 0.3], ["As", 0.875, 0.375, 0.3], ["P", 0.625, 0.625, 0.3], ["As", 0.875, 0.875, 0.3], ["Ga", 0.0044, 0.0, 0.2571], ["Ga", 0.2456, 0.25, 0.2571], ["Ga", 0.0044, 0.5, 0.2571], ["Ga", 0.2456, 0.75, 0.2571], ["Ga", 0.5044, 0.0, 0.2571], ["Ga", 0.7456, 0.25, 0.2571], ["Ga", 0.5044, 0.5, 0.2571], ["Ga", 0.7456, 0.75, 0.2571], ["P", 0.125, 0.375, 0.2143], ["As", 0.375, 0.125, 0.2143], ["P", 0.125, 0.875, 0.2143], ["As", 0.375, 0.625, 0.2143], ["P", 0.625, 0.375, 0.2143], ["As", 0.875, 0.125, 0.2143], ["P", 0.625, 0.875, 0.2143], ["As", 0.875, 0.625, 0.2143], ["Ga", 0.0044, 0.25, 0.1714], ["Ga", 0.2456, 0.0, 0.1714], ["Ga", 0.0044, 0.75, 0.1714], ["Ga", 0.2456, 0.5, 0.1714], ["Ga", 0.5044, 0.25, 0.1714], ["Ga", 0.7456, 0.0, 0.1714], ["Ga", 0.5044, 0.75, 0.1714], ["Ga", 0.7456, 0.5, 0.1714], ["P", 0.125, 0.125, 0.1286], ["As", 0.375, 0.375, 0.1286], ["P", 0.125, 0.625, 0.1286], ["As", 0.375, 0.875, 0.1286], ["P", 0.625, 0.125, 0.1286], ["As", 0.875, 0.375, 0.1286], ["P", 0.625, 0.625, 0.1286], ["As", 0.875, 0.875, 0.1286], ["Ga", 0.0071, 0.9959, 0.0868], ["Ga", 0.2459, 0.253, 0.0873], ["Ga", 0.0001, 0.5064, 0.0862], ["Ga", 0.2515, 0.7502, 0.0848], ["Ga", 0.4975, 0.9998, 0.0867], ["Ga", 0.7412, 0.2545, 0.0874], ["Ga", 0.5052, 0.5034, 0.084], ["Ga", 0.739, 0.7506, 0.0828], ["P", 0.124, 0.3795, 0.0453], ["As", 0.3704, 0.1276, 0.0458], ["P", 0.1356, 0.8846, 0.043], ["As", 0.3924, 0.641, 0.0406], ["P", 0.6286, 0.3736, 0.0399], ["As", 0.8742, 0.1273, 0.0489], ["P", 0.5973, 0.8655, 0.0418], ["As", 0.8788, 0.6264, 0.0379], ["Ga", 0.0102, 0.2422, 0.0061], ["Ga", 0.2227, 0.0412, 0.9986], ["Ga", 0.0301, 0.7529, 0.0013], ["Ga", 0.2417, 0.5201, 0.0104], ["Ga", 0.5008, 0.2388, 0.0014], ["Ga", 0.7122, 0.021, 0.0181], ["Ga", 0.4906, 0.7638, 0.9744], ["Ga", 0.7883, 0.4563, 0.9992], ["O", 0.7146, 0.6339, 0.6507], ["O", 0.3732, 0.9459, 0.8788], ["O", 0.3861, 0.3079, 0.9673], ["O", 0.8973, 0.336, 0.9761], ["O", 0.2249, 0.3524, 0.9023], ["Si", 0.1683, 0.8694, 0.7699], ["O", 0.3485, 0.9467, 0.5822], ["O", 0.447, 0.7367, 0.6126], ["O", 0.0149, 0.2444, 0.8992], ["O", 0.7526, 0.1773, 0.7153], ["O", 0.0435, 0.8647, 0.7433], ["Si", 0.025, 0.5103, 0.5455], ["O", 0.8173, 0.7705, 0.7108], ["Hf", 0.2407, 0.676, 0.7023], ["O", 0.8062, 0.4483, 0.7828], ["O", 0.9771, 0.6285, 0.5711], ["Si", 0.6726, 0.0769, 0.7386], ["O", 0.3041, 0.6996, 0.4824], ["O", 0.5267, 0.4861, 0.612], ["Si", 0.1514, 0.242, 0.8796], ["O", 0.4046, 0.9948, 0.6921], ["O", 0.7561, 0.7987, 0.5688], ["O", 0.1617, 0.0736, 0.5565], ["Hf", 0.0995, 0.7376, 0.6105], ["Hf", 0.5425, 0.2729, 0.8697], ["O", 0.8387, 0.2275, 0.8145], ["O", 0.2695, 0.1268, 0.6277], ["O", 0.4951, 0.4037, 0.5405], ["O", 0.981, 0.8391, 0.9562], ["O", 0.1064, 0.14, 0.9798], ["O", 0.272, 0.7943, 0.7457], ["O", 0.7652, 0.9471, 0.9701], ["O", 0.8949, 0.0152, 0.6779], ["Si", 0.4603, 0.2341, 0.7723], ["O", 0.3436, 0.751, 0.9477], ["Hf", 0.9626, 0.8562, 0.689], ["O", 0.3817, 0.5724, 0.689], ["Hf", 0.515, 0.6312, 0.658], ["O", 0.0772, 0.0127, 0.4672], ["O", 0.5159, 0.3589, 0.7553], ["O", 0.9179, 0.0078, 0.8289], ["Hf", 0.7706, 0.1506, 0.5728], ["Si", 0.7979, 0.3628, 0.8237], ["O", 0.8606, 0.4161, 0.8643], ["O", 0.898, 0.8825, 0.4557], ["O", 0.4815, 0.1311, 0.9074], ["O", 0.6599, 0.6004, 0.8811], ["O", 0.9351, 0.0904, 0.5884], ["Si", 0.1812, 0.6901, 0.5112], ["Hf", 0.796, 0.8858, 0.8426], ["O", 0.456, 0.4007, 0.8971], ["Si", 0.6832, 0.8796, 0.5368], ["O", 0.026, 0.5583, 0.8103], ["O", 0.5375, 0.8663, 0.5486], ["Si", 0.2882, 0.0815, 0.5811], ["Si", 0.8802, 0.1005, 0.7938], ["O", 0.5468, 0.9431, 0.6291], ["O", 0.8605, 0.2443, 0.5308], ["O", 0.7854, 0.725, 0.9357], ["Si", 0.8464, 0.8558, 0.9412], ["O", 0.1994, 0.7349, 0.5569], ["O", 0.5516, 0.1278, 0.7592], ["O", 0.1241, 0.5538, 0.5108], ["O", 0.4344, 0.3726, 0.456], ["O", 0.5834, 0.6329, 0.9609], ["Hf", 0.1542, 0.1732, 0.7727], ["O", 0.4899, 0.7503, 0.8633], ["O", 0.4448, 0.2313, 0.8221], ["Si", 0.1786, 0.4417, 0.6196], ["O", 0.7507, 0.1685, 0.6339], ["Si", 0.8475, 0.3492, 0.4982], ["Si", 0.0147, 0.8981, 0.489], ["Hf", 0.6244, 0.4847, 0.77], ["Hf", 0.8617, 0.3174, 0.9141], ["Hf", 0.8103, 0.6582, 0.5972], ["O", 0.582, 0.1379, 0.4589], ["O", 0.3259, 0.0112, 0.9564], ["O", 0.6906, 0.7561, 0.8187], ["Hf", 0.3327, 0.1507, 0.6838], ["O", 0.6713, 0.8145, 0.4903], ["O", 0.207, 0.0084, 0.7781], ["O", 0.6523, 0.3624, 0.83], ["O", 0.1543, 0.1684, 0.7035], ["O", 0.7051, 0.5403, 0.5659], ["O", 0.1456, 0.6423, 0.9796], ["Hf", 0.0659, 0.6893, 0.8474], ["O", 0.339, 0.1828, 0.4838], ["O", 0.4992, 0.6301, 0.5412], ["O", 0.1217, 0.584, 0.7296], ["O", 0.383, 0.1798, 0.5611], ["O", 0.7594, 0.4839, 0.9421], ["O", 0.6437, 0.5878, 0.7203], ["O", 0.9294, 0.7397, 0.637], ["Hf", 0.4604, 0.3053, 0.6039], ["Si", 0.0673, 0.2817, 0.6925], ["Si", 0.501, 0.8807, 0.8831], ["O", 0.3016, 0.5169, 0.9505], ["O", 0.9257, 0.3431, 0.455], ["O", 0.8738, 0.5432, 0.7089], ["Si", 0.5616, 0.5167, 0.5633], ["O", 0.913, 0.7653, 0.8591], ["O", 0.1707, 0.6555, 0.8971], ["Si", 0.5261, 0.924, 0.6797], ["O", 0.1341, 0.3689, 0.6603], ["O", 0.6004, 0.221, 0.5643], ["O", 0.4211, 0.8783, 0.453], ["O", 0.7586, 0.0272, 0.7766], ["O", 0.5388, 0.579, 0.8103], ["Si", 0.693, 0.6125, 0.9294], ["O", 0.7258, 0.0135, 0.5358], ["O", 0.9382, 0.2507, 0.6742], ["O", 0.9847, 0.9189, 0.5362], ["O", 0.1814, 0.583, 0.6329], ["O", 0.1455, 0.2465, 0.8296], ["O", 0.6168, 0.1236, 0.9813], ["O", 0.0599, 0.3413, 0.7394], ["O", 0.7074, 0.3422, 0.4807], ["O", 0.0903, 0.7733, 0.4833], ["O", 0.1374, 0.7887, 0.6699], ["Si", 0.2412, 0.654, 0.9395], ["O", 0.5626, 0.6268, 0.4547], ["Si", 0.0402, 0.0061, 0.5736], ["O", 0.3035, 0.3867, 0.6047], ["Si", 0.3436, 0.388, 0.9288], ["O", 0.8143, 0.9452, 0.9021], ["Hf", 0.4903, 0.2458, 0.5088], ["O", 0.7134, 0.2116, 0.9021], ["O", 0.4627, 0.2501, 0.6609], ["O", 0.907, 0.4672, 0.5205], ["O", 0.1476, 0.8048, 0.8143], ["O", 0.6162, 0.9608, 0.8653], ["Hf", 0.9885, 0.5013, 0.7541], ["Hf", 0.4917, 0.7348, 0.4944], ["O", 0.9845, 0.125, 0.7619], ["Si", 0.7698, 0.6391, 0.6989], ["Si", 0.8343, 0.1477, 0.6736], ["Hf", 0.6574, 0.0419, 0.9254], ["O", 0.082, 0.9154, 0.6089], ["O", 0.2335, 0.1271, 0.8919], ["O", 0.6389, 0.976, 0.7054], ["O", 0.5468, 0.8839, 0.9325], ["Si", 0.3465, 0.0567, 0.9104], ["O", 0.5168, 0.784, 0.6892], ["O", 0.3323, 0.2152, 0.7491], ["Si", 0.466, 0.8708, 0.5951], ["Si", 0.5969, 0.6712, 0.8426], ["O", 0.0829, 0.4249, 0.5804]]}, "structure_after_r2scan": {"lattice_angstrom": [[11.115, 0.0, 0.0], [0.0, 11.115, 0.0], [0.0, 0.0, 32.421]], "sites_fractional": [["Ga", 0.9921, 0.9978, 0.418], ["Ga", 0.3046, 0.2693, 0.4346], ["Ga", 0.9824, 0.4587, 0.4226], ["Ga", 0.2854, 0.7892, 0.4274], ["Ga", 0.5, 0.0079, 0.4269], ["Ga", 0.6912, 0.2401, 0.4322], ["Ga", 0.4995, 0.4967, 0.4249], ["Ga", 0.7549, 0.7905, 0.4377], ["P", 0.1433, 0.3689, 0.3899], ["As", 0.3735, 0.1268, 0.3829], ["P", 0.1311, 0.8749, 0.3837], ["As", 0.3706, 0.6284, 0.3842], ["P", 0.622, 0.3769, 0.3821], ["As", 0.8573, 0.1379, 0.3889], ["P", 0.6318, 0.8824, 0.3867], ["As", 0.8689, 0.6279, 0.3944], ["Ga", 0.0064, 0.2506, 0.3452], ["Ga", 0.2459, 0.0021, 0.341], ["Ga", 0.0036, 0.7435, 0.3448], ["Ga", 0.2439, 0.5018, 0.3426], ["Ga", 0.504, 0.2492, 0.341], ["Ga", 0.7483, 0.004, 0.3425], ["Ga", 0.5082, 0.7508, 0.344], ["Ga", 0.7489, 0.504, 0.3438], ["P", 0.125, 0.125, 0.3], ["As", 0.375, 0.375, 0.3], ["P", 0.125, 0.625, 0.3], ["As", 0.375, 0.875, 0.3], ["P", 0.625, 0.125, 0.3], ["As", 0.875, 0.375, 0.3], ["P", 0.625, 0.625, 0.3], ["As", 0.875, 0.875, 0.3], ["Ga", 0.0044, 0.0, 0.2571], ["Ga", 0.2456, 0.25, 0.2571], ["Ga", 0.0044, 0.5, 0.2571], ["Ga", 0.2456, 0.75, 0.2571], ["Ga", 0.5044, 0.0, 0.2571], ["Ga", 0.7456, 0.25, 0.2571], ["Ga", 0.5044, 0.5, 0.2571], ["Ga", 0.7456, 0.75, 0.2571], ["P", 0.125, 0.375, 0.2143], ["As", 0.375, 0.125, 0.2143], ["P", 0.125, 0.875, 0.2143], ["As", 0.375, 0.625, 0.2143], ["P", 0.625, 0.375, 0.2143], ["As", 0.875, 0.125, 0.2143], ["P", 0.625, 0.875, 0.2143], ["As", 0.875, 0.625, 0.2143], ["Ga", 0.0044, 0.25, 0.1714], ["Ga", 0.2456, 0.0, 0.1714], ["Ga", 0.0044, 0.75, 0.1714], ["Ga", 0.2456, 0.5, 0.1714], ["Ga", 0.5044, 0.25, 0.1714], ["Ga", 0.7456, 0.0, 0.1714], ["Ga", 0.5044, 0.75, 0.1714], ["Ga", 0.7456, 0.5, 0.1714], ["P", 0.125, 0.125, 0.1286], ["As", 0.375, 0.375, 0.1286], ["P", 0.125, 0.625, 0.1286], ["As", 0.375, 0.875, 0.1286], ["P", 0.625, 0.125, 0.1286], ["As", 0.875, 0.375, 0.1286], ["P", 0.625, 0.625, 0.1286], ["As", 0.875, 0.875, 0.1286], ["Ga", 0.0066, 0.9956, 0.0862], ["Ga", 0.2467, 0.2508, 0.0867], ["Ga", 0.0004, 0.5054, 0.0855], ["Ga", 0.251, 0.7498, 0.084], ["Ga", 0.5001, 0.9973, 0.0867], ["Ga", 0.7422, 0.2519, 0.0865], ["Ga", 0.5072, 0.5023, 0.0827], ["Ga", 0.7399, 0.7493, 0.0828], ["P", 0.1215, 0.3747, 0.0446], ["As", 0.3684, 0.1209, 0.0452], ["P", 0.1322, 0.8802, 0.0417], ["As", 0.3892, 0.6383, 0.0379], ["P", 0.6266, 0.3678, 0.0383], ["As", 0.8715, 0.1226, 0.0469], ["P", 0.5967, 0.8597, 0.0426], ["As", 0.8751, 0.6201, 0.0366], ["Ga", 0.0077, 0.2377, 0.0045], ["Ga", 0.2206, 0.035, 0.9974], ["Ga", 0.0256, 0.7456, 0.0003], ["Ga", 0.2377, 0.5128, 0.0086], ["Ga", 0.4977, 0.2304, 0.0], ["Ga", 0.7079, 0.0145, 0.0169], ["Ga", 0.4761, 0.7457, 0.97], ["Ga", 0.7863, 0.4482, 0.9968], ["O", 0.7092, 0.6205, 0.6464], ["O", 0.365, 0.93, 0.8768], ["O", 0.3818, 0.2969, 0.9657], ["O", 0.8946, 0.3292, 0.9736], ["O", 0.2213, 0.3323, 0.8996], ["Si", 0.1563, 0.8575, 0.7654], ["O", 0.3396, 0.9438, 0.5788], ["O", 0.4373, 0.7358, 0.6095], ["O", 0.007, 0.2317, 0.897], ["O", 0.7459, 0.1787, 0.7124], ["O", 0.0311, 0.8584, 0.7391], ["Si", 0.016, 0.507, 0.5417], ["O", 0.809, 0.7596, 0.7062], ["Hf", 0.2266, 0.665, 0.6972], ["O", 0.7995, 0.4306, 0.7796], ["O", 0.9677, 0.6257, 0.5668], ["Si", 0.6675, 0.0749, 0.7346], ["O", 0.296, 0.698, 0.4793], ["O", 0.5169, 0.4844, 0.6079], ["Si", 0.1431, 0.2248, 0.8769], ["O", 0.4018, 0.987, 0.6866], ["O", 0.7437, 0.7976, 0.5666], ["O", 0.1519, 0.0694, 0.5534], ["Hf", 0.0879, 0.735, 0.6066], ["Hf", 0.5335, 0.257, 0.8665], ["O", 0.8379, 0.2122, 0.8137], ["O", 0.2605, 0.1231, 0.6239], ["O", 0.4836, 0.4019, 0.5365], ["O", 0.9735, 0.8306, 0.9554], ["O", 0.1077, 0.1377, 0.9789], ["O", 0.2592, 0.7839, 0.7403], ["O", 0.7583, 0.9388, 0.9687], ["O", 0.8828, 0.0117, 0.675], ["Si", 0.4511, 0.2236, 0.7694], ["O", 0.3325, 0.7339, 0.9418], ["Hf", 0.9509, 0.8517, 0.6846], ["O", 0.3747, 0.5715, 0.6844], ["Hf", 0.5086, 0.6282, 0.6538], ["O", 0.0715, 0.0082, 0.467], ["O", 0.5027, 0.351, 0.7532], ["O", 0.9123, 0.9902, 0.8244], ["Hf", 0.7617, 0.1504, 0.5702], ["Si", 0.7905, 0.3462, 0.8209], ["O", 0.848, 0.4028, 0.8621], ["O", 0.8907, 0.8808, 0.4539], ["O", 0.4704, 0.1174, 0.9047], ["O", 0.6599, 0.5935, 0.878], ["O", 0.9255, 0.0872, 0.5854], ["Si", 0.1738, 0.6858, 0.5081], ["Hf", 0.7919, 0.8715, 0.8408], ["O", 0.4505, 0.3862, 0.8947], ["Si", 0.674, 0.8787, 0.5339], ["O", 0.0153, 0.5421, 0.8071], ["O", 0.5279, 0.864, 0.5446], ["Si", 0.2796, 0.0785, 0.5771], ["Si", 0.8749, 0.0874, 0.7903], ["O", 0.5434, 0.9402, 0.6237], ["O", 0.8522, 0.2458, 0.5288], ["O", 0.7773, 0.7139, 0.9362], ["Si", 0.8386, 0.8449, 0.9403], ["O", 0.1907, 0.7305, 0.554], ["O", 0.5464, 0.1212, 0.7564], ["O", 0.1172, 0.5487, 0.5075], ["O", 0.4288, 0.3719, 0.4532], ["O", 0.5721, 0.6178, 0.9565], ["Hf", 0.1482, 0.1606, 0.7693], ["O", 0.4851, 0.7366, 0.8594], ["O", 0.4333, 0.2186, 0.8193], ["Si", 0.1676, 0.4362, 0.6155], ["O", 0.7412, 0.1683, 0.6313], ["Si", 0.8368, 0.3484, 0.4956], ["Si", 0.0063, 0.893, 0.4874], ["Hf", 0.6201, 0.4702, 0.7656], ["Hf", 0.8532, 0.3047, 0.9117], ["Hf", 0.8002, 0.6543, 0.5926], ["O", 0.5764, 0.1349, 0.4573], ["O", 0.3197, 0.998, 0.9546], ["O", 0.6866, 0.7466, 0.8151], ["Hf", 0.3266, 0.142, 0.6795], ["O", 0.6656, 0.8131, 0.4879], ["O", 0.1972, 0.9955, 0.7751], ["O", 0.6447, 0.3409, 0.8261], ["O", 0.148, 0.1571, 0.6994], ["O", 0.6917, 0.5412, 0.5605], ["O", 0.1391, 0.6326, 0.9779], ["Hf", 0.0575, 0.6734, 0.8434], ["O", 0.3294, 0.1855, 0.4814], ["O", 0.4818, 0.629, 0.538], ["O", 0.1115, 0.5728, 0.7264], ["O", 0.3764, 0.175, 0.5579], ["O", 0.7533, 0.4735, 0.9398], ["O", 0.6359, 0.5768, 0.7166], ["O", 0.9172, 0.7382, 0.632], ["Hf", 0.4507, 0.303, 0.6003], ["Si", 0.0633, 0.272, 0.6885], ["Si", 0.4936, 0.8661, 0.8802], ["O", 0.2895, 0.501, 0.9479], ["O", 0.914, 0.3405, 0.4523], ["O", 0.8647, 0.5318, 0.7059], ["Si", 0.5482, 0.5159, 0.5589], ["O", 0.907, 0.7501, 0.8574], ["O", 0.1554, 0.6353, 0.8941], ["Si", 0.5259, 0.9203, 0.6743], ["O", 0.1289, 0.3603, 0.6564], ["O", 0.5931, 0.223, 0.562], ["O", 0.4147, 0.878, 0.4512], ["O", 0.7523, 0.0219, 0.7718], ["O", 0.5406, 0.5639, 0.8072], ["Si", 0.6867, 0.6016, 0.9268], ["O", 0.7153, 0.0133, 0.5336], ["O", 0.933, 0.245, 0.6707], ["O", 0.9759, 0.9112, 0.5348], ["O", 0.1664, 0.5773, 0.6297], ["O", 0.1386, 0.2301, 0.827], ["O", 0.6104, 0.1128, 0.9799], ["O", 0.0577, 0.3304, 0.7357], ["O", 0.6965, 0.3396, 0.479], ["O", 0.0792, 0.767, 0.481], ["O", 0.1237, 0.7812, 0.6664], ["Si", 0.2286, 0.6372, 0.936], ["O", 0.5633, 0.6248, 0.4533], ["Si", 0.031, 0.0025, 0.5712], ["O", 0.2932, 0.3852, 0.6], ["Si", 0.3374, 0.373, 0.9264], ["O", 0.806, 0.9303, 0.9003], ["Hf", 0.4829, 0.244, 0.5053], ["O", 0.7051, 0.1968, 0.9007], ["O", 0.4516, 0.2479, 0.6575], ["O", 0.8972, 0.4682, 0.5164], ["O", 0.1354, 0.789, 0.8093], ["O", 0.6086, 0.9476, 0.8635], ["Hf", 0.9804, 0.487, 0.7506], ["Hf", 0.4849, 0.7334, 0.491], ["O", 0.9784, 0.1159, 0.7586], ["Si", 0.7613, 0.6278, 0.6947], ["Si", 0.8259, 0.1455, 0.6705], ["Hf", 0.6486, 0.0282, 0.9239], ["O", 0.0732, 0.9136, 0.6073], ["O", 0.22, 0.1065, 0.8898], ["O", 0.6356, 0.9784, 0.6998], ["O", 0.5375, 0.8679, 0.9301], ["Si", 0.3369, 0.0412, 0.908], ["O", 0.5262, 0.7801, 0.6843], ["O", 0.325, 0.2014, 0.7456], ["Si", 0.4576, 0.8685, 0.5909], ["Si", 0.5947, 0.6598, 0.839], ["O", 0.0696, 0.4198, 0.5769]]}, "definitions": "The barrier for holes is the channel's valence edge less the insulator's, and that for electrons is the insulator's conduction edge less the channel's. By our own rule, the glass's valence edge passes over one filled level for every 20 anions, which in oxides usually puts it 0.2 to 0.7 eV under the highest, and with nitrogen can put it further. Its conduction edge passes over up to as many empty levels that are spread over fewer than ten atoms.", "run_times": ["r²SCAN and HSE06 on the channel's crystal in our DFT code (8 atoms): 49 s on 16 vCPUs (AMD EPYC).", "melt, quench and vibrations of the glass with PET-MAD, 6 runs (105 atoms): 2,410 to 2,754 s each on 4 vCPUs (AMD EPYC).", "r²SCAN relaxation of the glass in our DFT code, 6 runs (105 atoms): 123 to 707 s each on 16 vCPUs (AMD EPYC, Intel Xeon).", "levels of the glass in our DFT code, once with HSE06 and twice with dielectric-dependent PBE0, 6 runs (105 atoms): 325 to 522 s each on 16 vCPUs (AMD EPYC).", "melt and quench of the insulator on the channel with PET-MAD, 10 runs (235 atoms): 543 to 1,776 s each on 16 vCPUs (AMD EPYC, Intel Xeon).", "r²SCAN relaxation of the stack in our DFT code, 10 runs (235 atoms): 222 to 761 s each on 16 vCPUs (AMD EPYC, Intel Xeon)."]}